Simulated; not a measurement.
{"formula": "Ti2Fe", "space_group": "I4/mmm", "property": "relaxed structure and formation energy", "method": {"name": "r²SCAN", "program": "dft", "known_error": "On magnetic metals in our tests, it missed measured formation enthalpies by 0.08 eV per atom and volumes by 2% on average. Its competing phases and elements may have used any of our builds. Put on one zero, their energies agreed within 0.13 meV per atom in nine of ten, but about one magnetic run in fifty ended in another state."}, "notes": ["A learned potential took the relaxation's first steps, and DFT finished it. No distortion of lower symmetry was looked for, except any that an order of spins or orbitals brings, so the crystal may be unstable against one.", "The hull is built from a list of measured and predicted phases of these elements, in the same method. Most of those were relaxed by a learned potential and then loosely by DFT, which in a few left the potential's cell as it was.", "In our tests the cohesive energies of 22 transition metals missed by 0.4 eV per atom on average, and a compound carries its elements' errors in proportion.", "The states at the Fermi level are averaged over about 0.1 eV.", "The formation energy is relative to ω-Ti (lower in r²SCAN than its usual form) and ferromagnetic bcc Fe.", "r²SCAN puts the magnetic metals Cr, Fe and Co too low in energy beside many of their compounds, so one that has been made can seem unstable, most of all where that element is among its competing phases. In our tests, the formation energies of CoSb, Co₂P, Zr₂Co, HfCo₂, FeGe, FeSi and Cr₃Si lay about 0.1 to 0.2 eV per atom above measured ones, but those of Pt's alloys with Cr or Fe (CrPt₃, FePt, FePt₃ and Fe₃Pt) lay about as far below.", "r²SCAN can give a metal moments that are too large, or that the real one lacks, and can choose the wrong order."], "caution": "Some of these results are doubtful; see the notes after them.", "values": {"formation_energy_eV_per_atom": -0.088, "energy_above_hull_meV_per_atom": 65, "cohesive_energy_eV_per_atom": 4.77, "band_gap_eV": 0.0, "states_at_fermi_level_per_eV_per_atom": 1.22, "unenhanced_sommerfeld_coefficient_mJ_per_K2_per_mol_of_atoms": 2.87, "density_g_per_cm3": 5.81, "volume_Å3_per_atom": 14.43, "magnetic_order": "antiferromagnetic", "kind_of_order_is_decided_in_this_method": false, "net_moment_μB_per_formula_unit": 0.0, "dimensions_of_bonding": 3, "is_polar": false, "nearest_neighbours_Å": {"Ti–Fe": 2.57}, "neighbours": {"Ti": "4 Fe at 2.57 Å and 9 Ti (4 at 2.85, 1 at 2.87 and 4 at 3.02 Å)", "Fe": "8 Ti at 2.57 Å and 4 Fe at 3.02 Å"}, "lowest_mixture_of_other_formulas": [{"formula": "TiFe", "space_group": "Pm-3m", "share_of_atoms": 0.667, "formation_energy_eV_per_atom": -0.228, "structure_is_from": "the Materials Project"}, {"formula": "Ti", "share_of_atoms": 0.333}], "energy_above_that_mixture_meV_per_atom": 65}, "structure": {"cell": {"a": 3.016, "c": 9.519}, "sites": [["Ti", "4e", 0, 0, 0.3493], ["Fe", "2a", 0, 0, 0]], "relaxed_in": "r²SCAN", "before_relaxation": {"source": "a calculated one from the Open Quantum Materials Database", "space_group": "I4/mmm", "cell": {"a": 2.975, "c": 9.48}, "sites": [["Ti", "4e", 0, 0, 0.3471], ["Fe", "2a", 0, 0, 0]]}}, "notes_on_the_results": {"notes": ["Another structure of this formula, one from OQMD in space group Cmcm, lies 30 meV per atom below the crystal. That structure has a formation energy of −0.118 eV per atom and 14.4 Å³ per atom, and is listed with 6 atoms in its primitive cell. On its own mesh of k-points, that structure's gap is zero in r²SCAN.", "Another structure of this formula, one from the Materials Project in space group Fd-3m, lies 1 meV per atom above the crystal, which counts as a tie, and its volume is about 5% larger.", "The magnetic order is undecided, since the lowest states are too close to rank with confidence."]}, "run_times": {"relaxation_and_ground_state": ["The learned potential PET-OMat, first guess at the structure, which DFT may not use (3 atoms): 7 s on 4 vCPUs (AMD EPYC).", "r²SCAN single point, 11 runs: from 6 s (3 atoms, 800 k-points, light settings) to 39 s (6 atoms, 400 k-points, spin-polarised, light settings) on 4 vCPUs (Intel Xeon), summing to 3.2 min.", "r²SCAN single point, 4 runs (spin-polarised): from 16 s (12 atoms, 288 k-points, light settings) to 62 s (12 atoms, 1,600 k-points) on 16 vCPUs (Intel Xeon), summing to 2.1 min.", "r²SCAN relaxation, 4 runs (3 atoms, spin-polarised): from 16 s (864 k-points, 6 steps) to 38 s (800 k-points, 9 steps) on 4 vCPUs (Intel Xeon), summing to 94 s.", "r²SCAN relaxation, 7 runs (spin-polarised): from 12 s (6 atoms, 392 k-points, 7 steps) to 39 s (12 atoms, 240 k-points, 5 steps) on 16 vCPUs (Intel Xeon), summing to 3.0 min.", "r²SCAN single point, 3 runs (spin-polarised, light settings): from 18 s (3 atoms, 800 k-points) to 58 s (6 atoms, 400 k-points) on 4 vCPUs (Intel Xeon), summing to 96 s.", "r²SCAN single point with band energies (6 atoms, 1,014 k-points, bands at 247 k-points, spin-polarised): 26 s on 16 vCPUs (Intel Xeon).", "Together these used 1.9 vCPU-hours."]}}